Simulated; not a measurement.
{"formula": "V2P", "space_group": "P-62m", "property": "optical response and colour of a metal", "method": {"name": "r²SCAN", "program": "dft", "known_error": "In our tests on 21 metals, its reflectance near 633 nm missed the measured one by 4 percentage points in the median, but by 19 to 28 in copper, TiN and AuAl₂, and in an earlier test by 38 in VN."}, "notes": ["The spectrum is that of independent particles, without local fields or spin–orbit coupling. The free electrons' damping isn't calculated, but taken as 0.1 eV. The transitions between bands are smeared by 0.1 eV, and their lifetimes, which would smooth peaks and dips, are left out.", "A reflectance is a flat surface's at normal incidence, and the colour is that of its mirror reflection in daylight. They and ε are means over polarisations. The film is free-standing and has that mean ε, and the sunlight is AM1.5G. The sphere is far smaller than the wavelength, and a value for a range is a mean over photon energy. The dip is the lowest clear local minimum from 390 to 750 nm, and its place is only rough.", "The lowest plasmon is taken as the first energy at which ε₁ rises through zero with an ε₂ under 2, or under 5 if that zero is sharp. The strongest peak of energy loss can lie far higher. Over 8 eV ε₁ often grazes zero, so the plasmon can be many eV wide, and another zero could have counted. Its energy hasn't been tested against measurement."], "caution": "The crystal's structure or ground state is in some doubt; see the notes after the results.", "values": {"unscreened_plasma_energy_of_free_electrons_eV": 1.77, "least_unscreened_plasma_energy_over_polarisations_eV": 1.46, "polarisation_of_plasmon_and_onset": "along c", "lowest_plasmon_eV": 9.96, "interband_onset_eV": null, "reflectance_percent": {"450 nm": 59, "550 nm": 59, "633 nm": 63, "650 nm": 65}, "permittivity_at_633_nm": {"ε1": -7.4, "ε2": 26}, "dip_in_reflectance": {"wavelength_nm": 500, "reflectance_percent": 56}, "interband_ε2": {"0.5 eV": 91, "0.75 eV": 70, "1 eV": 48, "1.25 eV": 50, "1.5 eV": 52, "2 eV": 25, "3 eV": 17, "5 eV": 7.1}, "plasmonic_quality_−ε1/ε2_at_633_nm": 0.29, "colour_CIELAB": {"L*": 81, "a*": 3, "b*": 1, "C*": 3}, "sunlight_absorbed_by_an_opaque_piece_percent": 37, "daylight_through_a_10_nm_film_percent": 18, "width_of_hyperbolic_range_eV": 0.0, "absorption_of_a_small_sphere_in_water_um2_per_um3": {"400 to 700 nm": 12, "700 to 1350 nm": 2.9}, "mean_interband_ε2_from_800_to_2500_nm": 57}, "structure": {"cell": {"a": 6.382, "c": 3.18}, "sites": [["V", "3f", 0.4037, 0, 0], ["V", "3g", 0.7411, 0, 0.5], ["P", "1a", 0, 0, 0], ["P", "2d", "1/3", "2/3", 0.5]], "relaxed_in": "r²SCAN", "starting_structure": "a calculated one from the Alexandria database"}, "ground_state": {"method": "r²SCAN", "program": "dft", "energy_above_hull_meV_per_atom": 25, "magnetic_order": "none"}, "notes_on_the_results": {"notes": ["The free electrons' plasma energy is 1.77 eV (1.5 across c and 2.3 along c). The plasmon is given for light polarised along c, where the crystal conducts best. That polarisation's ε₁ first rises through zero at 0.13 eV, but with an ε₂ of 215 that is too damped to count as a plasmon. The lowest zero that is sharp, or has little loss, is the plasmon at 9.96 eV. By axis, the lowest plasmons are: 7.73 eV (a zero at 2.56 eV is too damped) across c and none under 8 eV (a zero at 0.13 eV is too damped) along c.", "Up to 8 eV, the mean ε₂ of the transitions between bands has a local peak of 12 at 5.8 eV. For light polarised along c, the ε₂ of the transitions between bands is already over 1 at 0.3 eV, the lowest energy that is looked at, so no onset is given. A clear window, in which it stays under 1 just above the plasmon, is looked for only where the plasmon lies under 5 eV.", "Between 0.5 and 5 eV, a small sphere of it in water absorbs with its most prominent peak at 4.36 eV, where its cross-section for each volume is 66 μm² per μm³ and ε is −1.6 + 6.2i for the polarisation that absorbs most. The sphere's plasmon needs ε₁ near −3.5 and a small ε₂.", "From 0.46 eV to 0.91 eV, ε₁ is negative for one polarisation and positive for another, and that is the widest of several such stretches. But to count as hyperbolic it has to be larger in size than ε₂ in both, and no such range is 0.05 eV wide. Within that stretch it comes nearest at 0.56 eV, where ε is 36 + 66i across c and −23 + 96i along c.", "The remaining notes are on the crystal's structure and ground state.", "The crystal lies 25 meV per atom above another structure of this formula, one from the Materials Project in space group Pnma."]}, "run_times": {"this_property": ["r²SCAN single point with independent-particle optics (9 atoms, 686 k-points, 114 bands, k·p interpolation between the k-points): 1.7 min on 4 vCPUs (Intel Xeon)."]}}